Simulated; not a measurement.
{"formula": "BaTaF7", "space_group": "P2_1/m", "property": "orbital make-up of the electronic states", "method": {"name": "r²SCAN, with Löwdin's projections of the states", "program": "our DFT code", "known_error": "In our tests on 61 crystals, our DFT code and VASP agreed within 0.05 eV on a centre and 1 point on a share nine times in ten, but another choice of orbitals often changes a share by 10 to 60% of itself, and typically moves a centre by 0.1 eV, or by 0.3 for an early metal's d and 0.7 for a metal's p."}, "notes": ["Our DFT code projects the states on free atoms' orbitals, made orthogonal by Löwdin's method, and our own script averages over energy, so counts and shares are approximate.", "A shell's centre is the mean energy of the middle 80% of its filled states, over all its element's atoms, and its marks are the means around their 10% and 90% points. Its count includes its share of the bonds, so a formally empty shell has one too.", "What a shell has below the lowest energy that is counted, as in the 2s bands of N, O and F, is left out, so its count can be short.", "Energies are from the valence-band top, and states are counted down to −12 eV, or −17 for Ba 5p. A shell may have gaps between its marks, so its centre is a mean and needn't be a level. Weight in a distant band can pull a mark far out, and the centre too.", "The shares of the highest filled and the lowest empty state are means over any states that are degenerate with them. Those within 0.3 eV can differ, since a flatter band nearby can outweigh that state.", "The rest of the states lies in shells that aren't named, such as most elements' outer s, or in no orbital, as between the atoms. Most metals' empty p shells aren't projected on, so their neighbours' counts and shares take in part of that weight.", "The empty d shell of Ba is projected on for the shares, and not for the counts.", "The d shell of Ba is wide enough to take in part of the neighbours' states, so its weight in the filled states can be too high.", "These states are calculated without spin–orbit coupling, which would split Ba 5p and Ta 5d.", "The remaining notes are on the crystal's structure and ground state.", "The gap of a halide in r²SCAN is typically 25 to 35% too narrow, by our tests."], "caution": "The crystal's structure or ground state is in some doubt; see the notes after the results.", "values": {"filled_shells": {"Ba 5p": {"electrons_per_atom": 6.0, "centre_eV": -8.31, "lower_mark_eV": -8.4, "upper_mark_eV": -6.9}, "Ta 5d": {"electrons_per_atom": 2.0, "centre_eV": -3.44, "lower_mark_eV": -3.8, "upper_mark_eV": -2.9}, "F 2p": {"electrons_per_atom": 5.6, "centre_eV": -1.71, "lower_mark_eV": -3.6, "upper_mark_eV": -0.3}}, "shares_within_0.3_eV_of_the_valence_band_top_percent": {"F 2p": 99}, "shares_within_0.3_eV_of_the_conduction_band_bottom_percent": {"Ta 5d": 74, "F 2p": 19, "Ba 5d": 2, "the rest": 5}, "shares_of_the_highest_filled_state_percent": {"F 2p": 100}, "shares_of_the_lowest_empty_state_percent": {"Ta 5d": 72, "F 2p": 17, "Ba 5d": 6, "the rest": 5}}, "structure": {"cell": {"a": 4.991, "b": 7.509, "c": 7.006, "beta": 94.13}, "sites": [["Ba", "2e", 0.0342, 0.25, 0.3112], ["Ta", "2e", 0.4571, 0.25, 0.7823], ["F", "2e", 0.1585, 0.25, 0.9423], ["F", "2e", 0.5811, 0.25, 0.5185], ["F", "2e", 0.6251, 0.25, 0.0443], ["F", "4f", 0.1986, 0.0798, 0.6463], ["F", "4f", 0.332, 0.5363, 0.2107]], "relaxed_in": "r²SCAN", "starting_structure": "a guess, made by putting other elements into another crystal's structure, and relaxing or resizing it with learned potentials"}, "ground_state": {"method": "r²SCAN", "program": "our DFT code", "energy_above_hull_meV_per_atom": 7, "magnetic_order": "none"}, "notes_on_the_results": {"notes": ["The highest energy at which Ba 5p holds most of the states is −8.19 eV, and the next band begins 4.25 eV above that.", "The remaining notes are on the crystal's structure and ground state.", "The crystal lies 7 meV per atom above another structure of this formula, one from the Materials Project in space group Pa-3."]}, "run_times": {"this_property": ["Our DFT code, r²SCAN single point with density of states, 2 runs (18 atoms, 80 k-points, 704-point k-mesh for the density of states): 28 to 34 s each on 16 vCPUs (AMD EPYC).", "Of these, the runs added for the analysis of the shells (methods run: r²SCAN) used 7.5 vCPU-minutes.", "Of these, the runs added for the analysis of the band edges (methods run: r²SCAN) used 9.1 vCPU-minutes.", "A calculation may also rest on runs that weren't added for it."]}}